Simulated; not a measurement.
{"formula": "CrPaSiO6", "space_group": "P-31c", "property": "band gap", "method": {"name": "HSE06, without phonons or spin–orbit coupling, but for the values that name the coupling", "program": "dft", "known_error": "In our tests on 44 magnetic insulators of 3d metals, HSE06 missed the measured gap, mostly an edge of absorption, by 0.7 eV on average, and was usually too wide."}, "notes": ["Excitations within a partly filled d shell can absorb light far below this gap.", "That is with the moments along c, and is only an estimate, since a magnet's band edges may be other states in the two methods.", "The remaining notes are on the crystal's structure and ground state.", "Few compounds of Pa have been made, so a missing competing phase is likelier than usual.", "r²SCAN+U can choose the wrong magnetic order, or give one to a crystal that really has none."], "structure": {"cell": {"a": 5.149, "c": 8.323}, "sites": [["Cr", "2b", 0, 0, 0], ["Pa", "2c", "1/3", "2/3", 0.25], ["Si", "2d", "2/3", "1/3", 0.25], ["O", "12i", 0.0553, 0.365, 0.6285]], "relaxed_in": "r²SCAN+U (U = 1 eV on Cr)", "starting_structure": "a calculated one from the Alexandria database"}, "values": {"band_gap_eV": 3.88, "gap_type": "indirect", "valence_top_at": "Γ", "conduction_bottom_at": "M", "least_direct_gap_eV": 4.03, "least_direct_gap_at": "Γ", "band_gap_with_spin_orbit_eV": 3.85, "sizes_of_the_largest_moments_within_atomic_spheres_μB": {"Cr": 2.53}}, "ground_state": {"method": "r²SCAN+U", "program": "dft", "energy_above_hull_meV_per_atom": 321, "band_gap_eV": 2.52, "band_gap_with_spin_orbit_eV": 2.49, "magnetic_order": "antiferromagnetic"}, "notes_on_the_results": {"notes": ["The gap with spin–orbit coupling is HSE06's, less the 0.03 eV that the coupling takes from the gap in r²SCAN+U on this structure."]}, "run_times": {"this_property": ["HSE06 single point with band energies (18 atoms, 48 k-points, bands at 4 k-points, spin-polarised): 2.1 min on 16 vCPUs (Intel Xeon)."]}}